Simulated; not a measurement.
{"formula": "MgTaPt2", "space_group": "Pmm2", "property": "orbital make-up of the electronic states", "method": {"name": "r²SCAN, with Löwdin's projections of the states", "program": "our DFT code", "known_error": "In our tests on 61 crystals, our DFT code and VASP agreed within 0.05 eV on a centre and 1 point on a share nine times in ten, but another choice of orbitals often changes a share by 10 to 60% of itself, and typically moves a centre by 0.1 eV, or by 0.3 for an early metal's d and 0.7 for a metal's p."}, "notes": ["Our DFT code projects the states on free atoms' orbitals, made orthogonal by Löwdin's method, and our own script averages over energy, so counts and shares are approximate.", "A shell's centre is the mean energy of the middle 80% of its filled states, over all its element's atoms, and its marks are the means around their 10% and 90% points. Its count includes its share of the bonds, so a formally empty shell has one too.", "Energies are from the Fermi level, and states are counted down to −12 eV, or −17 for Ta 5d. A shell may have gaps between its marks, so its centre is a mean and needn't be a level. Weight in a distant band can pull a mark far out, and the centre too.", "Densities of states are of both spins, and are converged to about 5%, except beside narrow peaks and in dips. Those at the Fermi level are averaged over about 0.1 eV, so beside a steep edge they take in its tail.", "The rest of the states lies in shells that aren't named, such as most elements' outer s, or in no orbital, as between the atoms. Most metals' empty p shells aren't projected on, so their neighbours' counts and shares take in part of that weight.", "These states are calculated without spin–orbit coupling, which would split Pt 5d and Ta 5d."], "caution": "The crystal's structure or ground state is in some doubt; see the notes after the results.", "values": {"filled_shells": {"Ta 5d": {"electrons_per_atom": 4.0, "centre_eV": -2.95, "lower_mark_eV": -5.9, "upper_mark_eV": -0.4}, "Pt 5d": {"electrons_per_atom": 9.0, "centre_eV": -3.87, "lower_mark_eV": -5.7, "upper_mark_eV": -1.9}}, "states_at_the_fermi_level_per_eV_per_atom": 0.55, "mean_states_per_eV_per_atom_in_ranges_from_the_fermi_level": {"−1.5 to 0 eV": 0.54, "−0.3 to 0 eV": 0.54, "0 to 0.3 eV": 0.48, "0 to 1.5 eV": 0.42}, "shares_at_the_fermi_level_percent": {"Ta 5d": 49, "Pt 5d": 23, "the rest": 28}, "states_at_the_fermi_level_per_eV_per_atom_of_its_element": {"Ta 5d": 1.07, "Pt 5d": 0.25}}, "structure": {"cell": {"a": 2.81, "b": 4.722, "c": 4.853}, "sites": [["Mg", "1a", 0, 0, 0], ["Ta", "1b", 0, 0.5, 0.4152], ["Pt", "1c", 0.5, 0, 0.5174], ["Pt", "1d", 0.5, 0.5, 0.9213]], "relaxed_in": "r²SCAN", "starting_structure": "a calculated one from the Alexandria database"}, "ground_state": {"method": "r²SCAN", "program": "our DFT code", "energy_above_hull_meV_per_atom": 39, "magnetic_order": "none"}, "notes_on_the_results": {"notes": ["Within 1.5 eV of the Fermi level the density of states, per eV and atom and averaged over about 0.1 eV, is highest (0.67) at the upper end of that range. Within 1.5 eV of the Fermi level it is lowest (0.34) at +1.15 eV.", "The remaining notes are on the crystal's structure and ground state.", "Another structure of this formula, one from Alexandria in space group P4/mmm, lies 38 meV per atom below the crystal."]}, "run_times": {"this_property": ["Our DFT code, r²SCAN single point with density of states (4 atoms, 832 k-points, 4,508-point k-mesh for the density of states): 48 s on 4 vCPUs (Intel Xeon)."]}}